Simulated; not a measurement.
{"film": "amorphous In–Ga oxide (In:Ga = 1:5)", "defect": "one H in an oxygen vacancy", "method": "Plane-wave PAW DFT in VASP 6.6.1, with the potentials In_d, Ga_d_GW, Zn, O and H, at 450 eV, in a periodic amorphous cell of about 72 metal atoms, made self-consistent at the one k-point (¼, ¼, ¼). Each run begins with a rough one in PBEsol, which in a charged cell gives a BRMIX warning, as it starts from neutral atoms. Every run is a single point at a structure that r²SCAN relaxed in our DFT code, in a cell that a learned potential had quenched. A defect's structure is a minimum from a search about one site. It needn't be the lowest there, nor its charge the stable one. The cell has one defect for about 100 O, and a uniform background cancels any charge. Its O are matched to the perfect film's by the least movement, which also names any vacant site, and a distance from the defect is from the nearest of that site and its H. r²SCAN and LAK are meta-GGAs, and HSE06 is a screened hybrid. A quadrupole coupling, as NMR sees it, is C_Q = eQV_zz/h, where V_zz is the largest principal value in size of the electric field gradient at the nucleus, with the atoms at rest and no spin. η is that tensor's asymmetry, from 0 to 1, and near 1 the sign of C_Q means little. Q is 2.85783 for ²H, −25.58 for ¹⁷O, 772 for ¹¹⁵In, 107 for ⁷¹Ga and 122 for ⁶⁷Zn, in mb (Pyykkö, Mol. Phys. 116, 1328, 2018), the last good to 8%. The cores are frozen, so their polarisation is left out. The atoms described are any H, any hydroxyl's O, the nearest metal to any H on metal and, where electrons are trapped, the nearby metal or pair of metals whose spheres gain most s electrons in r²SCAN. Beside an H, those must also match the metals that hold the electrons in our DFT code. If that leaves no O or no metal, the most changed one is added, which is that within 4 Å whose 1s level the defect moves most, up or down. In, Ga and Zn count as bonded to O within 2.65, 2.35 and 2.5 Å, and to H within 2.45, 2.2 and 2.25, and H to O within 1.3.", "film's_making": "The film is modelled by 8 cubic, periodic and stoichiometric cells of 180 atoms, with no surface and no hydrogen of their own. A learned potential cooled each from a melt, at 10 K/ps from 1,900 to 700 K, at no pressure. r²SCAN relaxed the cells to zero pressure, though a cube keeps a shear stress of about 1 GPa, and aged them: it put a vacancy (neutral, and +2) or a proton at each O, or a hydride beside each metal atom, relaxed, undid that and relaxed again, and kept any form that was over 0.04 eV lower with no O–O or metal–metal bond. A wider search can still find lower ones. A sputtered or ALD film isn't made so, and its structure may differ.", "known_errors": "Against PySCF's r²SCAN with all electrons in 11 small molecules, the gradients at In, Ga and Zn were on average 10 to 12% too small with the usual potentials, and 2 to 4% with semicore ones, which free the next s and p shells. With either they were about 4% too small at O, and 3% too large at H. In four cells of amorphous InGaZnO₄, semicore potentials raised In's by 10%, Ga's by 9% and Zn's by 4%. No value here is corrected for that. In five defects' cells with the usual potentials, a cutoff of 600 eV or four k-points moved an element's in r²SCAN by under 1% on average. No larger cell was tried, and no second code has repeated a film.", "lab_check": "Against seven measured couplings of Zn, Ga and O in crystalline oxides and hydroxides, r²SCAN's median miss was 20%, which misses our bar of 15%, LAK's 20% and HSE06's 18%. r²SCAN's were 20 to 26% too small at three Ga, 43% at the one Zn, and up to 17% too large at three O. With semicore potentials, which we tried afterwards, its median miss was 18%. We found none at In or H, or in a film.", "series": "Quadrupole couplings: single H atoms in oxygen vacancies in amorphous In–Ga oxide (In:Ga = 1:5)", "cell": {"name": "cell 5, site 147", "atoms_with_no_defect": "In12 Ga60 O108", "side_Å": 12.96, "film's_density_g/cm³": 5.5}, "charge": "+1", "hydrogen_is": "H on metal", "metals_about_the_vacant_site_in_the_perfect_film": "Ga3", "atoms_within_4_Å_of_the_defect_or_described_below,_by_their_numbers_in_this_cell,_xyz_in_Å": "the vacant site: 0.27 -0.34 0.23; H 179: 0.00 0.00 0.00; Ga 62: -0.34 1.56 -0.05; Ga 43: -0.47 -1.72 -0.56; O 78: 1.19 -1.90 0.43; Ga 36: 1.40 -0.88 1.97; O 127: -1.70 -0.93 -1.69; O 72: -1.59 1.70 1.30; O 130: 0.93 0.74 2.60; O 166: 0.93 -0.79 -2.43; O 100: 1.16 1.97 -1.72; O 92: -1.31 2.13 -1.51; O 86: 0.94 2.73 0.75; Ga 15: 2.22 0.50 -2.02; O 97: 0.28 -1.96 3.01; O 93: -1.75 -2.91 0.27; Ga 63: -0.82 -0.38 -3.24; O 85: 0.15 -3.20 -1.60; O 87: 3.51 -0.15 -0.81; Ga 60: 1.48 -3.67 -0.36; Ga 65: -0.88 1.89 3.03; O 95: 3.17 -1.09 2.55; Ga 35: 1.78 2.41 2.37; O 98: -3.69 -0.06 1.03; O 144: 3.61 1.42 1.44", "about_this_form": ["A wider search in r²SCAN has since found a lower form at this site and charge."], "nuclei": [{"nucleus": "²H of atom 179", "is": "an H on metal", "neighbours_(and_how_many_O_each_metal_has)": "Ga at 1.59 Å (4 O), Ga at 1.87 Å (4 O); nearest O at 2.28 and 2.57 Å", "C_Q_MHz": {"r²SCAN": 0.089, "LAK": 0.093, "HSE06": 0.091}, "η": {"r²SCAN": 0.14, "LAK": 0.14, "HSE06": 0.14}}, {"nucleus": "¹⁷O of atom 87", "is": "the most changed O within 4 Å", "neighbours_(and_how_many_O_each_metal_has)": "Ga at 1.84 Å (4 O), Ga at 1.89 Å (4 O), Ga at 2.24 Å (5 O)", "from_the_defect_Å": 3.41, "in_the_perfect_film": "Ga at 1.86 Å (4 O), Ga at 1.86 Å (5 O), Ga at 2.32 Å (5 O)", "moved_from_there_Å": 0.06, "in_the_perfect_film_in_r²SCAN": {"C_Q_MHz": 4.97, "η": 0.94}, "C_Q_MHz": {"r²SCAN": 5.56, "LAK": 5.3, "HSE06": 5.67}, "η": {"r²SCAN": 0.85, "LAK": 0.87, "HSE06": 0.85}}, {"nucleus": "⁷¹Ga of atom 62", "is": "the nearest metal to an H on metal", "neighbours": "O at 1.84, 1.85, 1.90 and 2.28 Å; H at 1.59 Å; nearest metal Ga at 2.99 Å", "from_the_defect_Å": 1.59, "in_the_perfect_film": "O at 1.85, 1.85, 1.90, 1.90 and 2.23 Å; nearest metal Ga at 3.00 Å", "moved_from_there_Å": 0.12, "in_the_perfect_film_in_r²SCAN": {"C_Q_MHz": 8.9, "η": 0.71}, "C_Q_MHz": {"r²SCAN": 7.3, "LAK": 7.3, "HSE06": 7.3}, "η": {"r²SCAN": 0.82, "LAK": 0.8, "HSE06": 0.74}}], "other_atoms_within_4_Å": {"columns": "the atom (and its neighbours), its distance from the defect in Å, C_Q in MHz in the perfect film in r²SCAN, the same here in r²SCAN, LAK and HSE06, and η here in r²SCAN", "rows": ["Ga 43 (4 O and 1 H, was 4 O) 1.76 15.4 -20.2 -20.4 -21.1 0.50", "O 78 (Ga3) 1.82 -3.33 5.79 5.51 5.92 0.45", "Ga 36 (4 O, was 5 O) 2.15 18.6 -20.3 -20.4 -21.2 0.68", "O 127 (Ga3) 2.57 4.70 4.83 4.55 4.98 0.14", "O 72 (Ga3) 2.67 5.57 5.44 5.01 5.68 0.10", "O 130 (Ga3) 2.69 2.99 4.23 4.01 4.35 0.98", "O 166 (Ga3) 2.72 6.17 4.97 4.77 5.06 0.45", "O 100 (Ga4) 2.86 -4.65 -5.03 -4.86 -5.15 0.60", "O 92 (InGa2) 2.92 5.16 5.06 4.72 5.28 0.41", "O 86 (Ga3) 2.98 5.84 5.36 4.97 5.59 0.27", "Ga 15 (4 O) 3.05 -16.3 -14.7 -14.6 -15.3 0.65", "O 97 (Ga3) 3.22 5.57 5.96 5.56 6.17 0.40", "O 93 (InGa2) 3.26 5.32 5.75 5.42 5.95 0.28", "Ga 63 (5 O, was 4 O) 3.36 19.6 -21.7 -21.8 -22.5 0.86", "O 85 (Ga4, was Ga3) 3.40 2.57 -2.20 -2.17 -2.19 0.89", "Ga 60 (5 O) 3.59 23.7 26.9 27.1 27.6 0.18", "Ga 65 (5 O, was 4 O) 3.68 29.3 28.7 29.0 29.6 0.71", "O 95 (Ga3, was Ga4) 3.79 -2.80 5.25 4.90 5.43 0.12", "Ga 35 (5 O, was 4 O) 3.80 -17.1 -19.7 -20.0 -20.4 0.52", "O 98 (InGa2) 3.83 4.64 4.78 4.52 4.95 0.35", "O 144 (Ga3, was Ga2) 3.96 5.65 6.17 5.96 6.27 0.36"]}, "run_times": ["r²SCAN ground state, with core levels and field gradients, in VASP, 2 runs (180 atoms): 727 to 736 s each on 16 vCPUs (AMD EPYC, Intel Xeon).", "LAK ground state, with core levels and field gradients, in VASP (180 atoms): 888 s on 16 vCPUs (AMD EPYC).", "HSE06 ground state, with core levels and field gradients, in VASP (180 atoms): 2,283 s on 16 vCPUs (Intel Xeon)."]}